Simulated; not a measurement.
{"step": "Mo(N(CH3)2)2* → Mo(N(CH3)2)* + N(CH3)2*", "face": "tetragonal MoSi₂(110)", "about": "Part of a network of reactions for the thermal atomic layer deposition of MoSi2 on itself. The slab was cut from the crystal at rev-vdW-DF2's lattice (a = 3.215, c = 7.867 Å), and is 6.8 Å thick, with its lowest 50% of atoms held and Mo and Si outermost. In rev-vdW-DF2 its surface energy is 8% above that of the lowest face that was tried, (112), at chemical potentials midway between those of the film's equilibria with its two neighbouring solids. In rev-vdW-DF2's tests of this slab with Cl, CO and an adatom, a finer k-mesh than the energies' moved an energy of adsorption by up to 0.005 eV (0.2%), a wider cell (where the site was the same) by 0.007 eV (0.3%), and more held layers by 0.04 eV (2.1%), where the percentages are of those energies' mean size. The film is taken to be this form of the crystal, though it may grow in another, or be amorphous.", "method": "Plane-wave PAW DFT in our DFT code. rev-vdW-DF2 made the structures and vibrations, from starts that learned potentials proposed, and r²SCAN+rVV10, optB88-vdW and RPBE are single points on those structures. optB88-vdW is close kin to rev-vdW-DF2, so their agreement shows little, and RPBE has no dispersion, so it binds large fragments too weakly. A star marks what is adsorbed. Each fragment is alone in its cell on a clean face, where a film that grows is crowded and rough. Energies are electronic, with no zero-point energy unless they say so. The slab is Mo28Si56, with its lowest 42 atoms held, in a cell of 1.25 nm² by 25 Å, with a dipole correction. Its k-mesh is 2×2 shifted for structures and 3×3 for energies, which are extrapolated from a Gaussian smearing of 0.2 eV. Each energy had a search for lower electronic states. rev-vdW-DF2's also tested for a magnet, and the other methods have spin only where it found one. Wavenumbers are with the slab held still, so by the reduced mass the stretch of a bond to one of its atoms is too low, by up to about half where that atom is much the lighter. Reactants and products are each at their lowest found, and apart, from runs that aren't among those timed here. Atoms count as bonded within 1.22 times the sum of their covalent radii plus 0.1 Å, and hollows of different stacking aren't told apart.", "search": "The learned potential PET-MAD began 18 scans and 40 guesses with the bonds half made, and refined the lowest, which it also tried at 24 other places. Another learned potential climbed from 32 copies of the lowest tops. DFT tried 3 of the lowest paths, and a lower one may exist. Moves between sites and conformers are taken to be faster than the step. One calculator jumped between all these structures, which is the likely cause of any warning on its trajectory's energy.", "known_errors": ["Against 15 barriers of small molecules on Ru, Rh, Ir and NiAl, derived from measurements (three are those of functionals that match molecular beams, one of them RPBE), the mean absolute error was 0.41 eV (46% of the mean size) in rev-vdW-DF2, 0.50 (55%) in r²SCAN+rVV10, 0.35 (39%) in optB88-vdW and 0.16 (18%) in RPBE. On average rev-vdW-DF2 put the 7 from the gas 0.56 eV (77%) too low, the 5 splittings on the surface 0.29 eV (31%) too low and the 3 recombinations 0.28 eV (22%) too high. In rev-vdW-DF2, 29 differences between them of over 0.2 eV (0.87 on average) were 58% off, and 86% had the right sign. So rev-vdW-DF2 missed our pass mark (0.2 eV and 25%, with differences under 50% off and 85% right in sign). RPBE met it. Trends between faces are barely tested. No measured case had a halogen, a precursor or a large ligand, or was on Mo or a silicide.", "In all 26 whole reactions that were checked against tabulated enthalpies (of metal halides, carbonyls and RuO₄), all four methods put the way from the gaseous precursor to the film too far uphill, by a mean 1.6 to 1.9 eV a molecule (47% to 57% of the mean size). Their spread doesn't show this error, and how it's shared among the steps is unknown.", "A random 162 steps were searched again on PET-MAD alone, about three times as hard and from another seed. In rev-vdW-DF2 its top was over 0.1 eV lower (about 14% of a typical barrier) in 24, and that much higher in 11. Only 10 of the lower ones were converged saddles that lead to the products, and those were at most 0.5 eV lower.", "As a test of the program alone, VASP made r²SCAN+rVV10 single points on the same structures for 1099 steps of smaller fragments without spin. Its barriers differed from our DFT code's by a mean 0.004 eV (0.6% of their mean size), and by at most 0.03."], "outcome": "The top is a saddle that was converged on DFT's forces, with a negative curvature along its mode. DFT relaxations from its two sides gave the structures before and after it. Those could stop at 0.05 eV/Å, so either may be a shelf and no true minimum.", "top_above_the_reactants_eV": {"rev-vdW-DF2": 1.54, "r²SCAN+rVV10": 1.67, "optB88-vdW": 1.51, "RPBE": 1.5, "range": "0.17 eV, 11% of their mean size (0.16 eV without RPBE)"}, "reaction_energy_eV": {"rev-vdW-DF2": 0.97, "r²SCAN+rVV10": 1.07, "optB88-vdW": 0.95, "RPBE": 0.45, "range": "0.62 eV, 72% of their mean size (0.12 eV without RPBE)", "signs": "agree"}, "rates": {"about": "By transition-state theory, at kT/h over the highest in free energy of the top and the two sides, with no tunnelling, diffusion or count of equivalent paths. Where two fragments meet, a constant is per site, and is to be multiplied by both coverages. The adsorbate's atoms vibrate harmonically on a rigid slab, with imaginary modes and those under 50 cm⁻¹ raised to that, which understates the entropy of what is loosely bound.", "°C": [200, 300, 400], "forward": {"rev-vdW-DF2_zero_point_change_to_the_top_eV": -0.02, "rev-vdW-DF2_prefactor_over_the_top_at_300_°C_per_s": "3.7e+12", "log10_rate_constant_per_s": {"rev-vdW-DF2": [-3.7, -0.8, 1.2], "r²SCAN+rVV10": [-5.0, -1.9, 0.2], "optB88-vdW": [-3.3, -0.5, 1.4], "RPBE": [-3.3, -0.5, 1.5], "range": [1.7, 1.4, 1.3], "range_without_RPBE": [1.7, 1.4, 1.2]}}, "backward": {"rev-vdW-DF2_zero_point_change_to_the_top_eV": 0.02, "rev-vdW-DF2_prefactor_over_the_top_at_300_°C_per_s": "3.4e+10", "log10_rate_constant_per_s": {"rev-vdW-DF2": [4.4, 5.4, 6.1], "r²SCAN+rVV10": [4.0, 5.1, 5.9], "optB88-vdW": [4.4, 5.4, 6.2], "RPBE": [-0.8, 1.1, 2.5], "range": [5.2, 4.3, 3.7], "range_without_RPBE": [0.4, 0.3, 0.3]}}}, "in_rev-vdW-DF2": {"apart": {"Mo(N(CH3)2)2*": "Mo to 2 Mo and 2 Si; N to 1 Mo (×2)", "Mo(N(CH3)2)*": "Mo to 1 Mo and 3 Si", "N(CH3)2*": "N to 1 Mo"}, "along_the_path": {"before": {"eV_against_the_top_on_the_structures_mesh": -1.55, "parting_Mo1–N6_Å": 2.13, "bonded": "Mo to 2 Mo and 2 Si; N to 1 Mo (×2)"}, "top": {"eV_against_the_top_on_the_structures_mesh": 0.0, "parting_Mo1–N6_Å": 3.18, "bonded": "Mo to 2 Mo and 2 Si; N to 1 Mo (×2)"}, "after": {"eV_against_the_top_on_the_structures_mesh": -0.2, "parting_Mo1–N6_Å": 4.07, "bonded": "Mo to 2 Mo and 2 Si; N to 1 Mo (×2)"}}, "at_the_top": {"bonds_to_the_slab_Å": {"Mo1–Si(s)": [2.21, 2.54], "Mo1–Mo(s)": [2.8, 2.91], "N6–Mo(s)": [2.11], "N15–Mo(s)": [2.24]}, "own_bonds_Å": {"C2–N6": 1.46, "N6–C7": 1.46, "Mo1–N15": 2.12, "C11–N15": 1.47, "N15–C16": 1.48}, "bader_charge_e": -0.76, "bader_charges_e": {"Mo1": 0.19, "C2": 0.32, "N6": -1.06, "C7": 0.32, "C11": 0.3, "N15": -1.06, "C16": 0.28}, "work_function_eV": {"clean": 4.45, "with_it": 3.77}, "d_band_centre_of_the_bonded_atoms_when_clean_eV": -0.11, "largest_move_of_a_slab_atom_Å": 0.5, "wavenumbers_cm-1": "54i 74 85 92 103 124 146 168 211 218 233 244 276 278 283 286 304 316 455 508 520 898 917 997 1016 1053 1055 1088 1102 1112 1119 1181 1185 1372 1376 1397 1398 1407 1415 1419 1423 1430 1434 1436 1439 2817 2832 2867 2873 2889 2896 2918 2920 2970 2973 2990 2990", "structure_Å": "Mo1 0.00 0.00 1.63; C2 -2.19 3.10 2.99; H3 -2.52 4.16 3.06; H4 -3.02 2.54 2.53; H5 -2.05 2.72 4.02; N6 -0.96 2.98 2.21; C7 0.13 3.55 2.99; H8 0.05 4.66 3.03; H9 1.11 3.30 2.56; H10 0.11 3.17 4.03; C11 -1.09 -2.56 3.01; H12 -0.72 -2.27 4.01; H13 -0.29 -3.11 2.49; H14 -1.95 -3.25 3.14; N15 -1.50 -1.37 2.25; C16 -2.50 -0.66 3.07; H17 -2.74 0.32 2.63; H18 -2.14 -0.52 4.10; H19 -3.44 -1.24 3.12; Si(s) -0.09 0.76 -0.45; Si(s) 0.83 -1.98 0.27; Mo(s) -1.83 -1.39 0.03; Mo(s) 2.36 0.10 -0.06; Mo(s) -1.01 3.03 0.10"}}, "run_times": ["a search for a fragment's poses with the learned potential PET-MAD (103 atoms): 1,466 s on 16 vCPUs (Intel Xeon).", "a search for a step's saddles with the learned potential PET-MAD (103 atoms): 1,018 s on 16 vCPUs (Intel Xeon).", "rev-vdW-DF2 search for a saddle and its ends in our DFT code, with the learned potential PET-MAD choosing the steps, 2 runs (103 atoms): 526 to 1,008 s each on 16 vCPUs (AMD EPYC).", "rev-vdW-DF2 relaxation of a slab in our DFT code (84 atoms): 23 s on 16 vCPUs (AMD EPYC).", "rev-vdW-DF2 single point on a slab in our DFT code, with a search for lower electronic states, 3 runs (84 to 103 atoms): 23 to 313 s each on 16 vCPUs (AMD EPYC).", "r²SCAN+rVV10 single point on a slab in our DFT code, with a search for lower electronic states, 2 runs (84 to 103 atoms): 89 to 229 s each on 16 vCPUs (AMD EPYC, Intel Xeon).", "optB88-vdW single point on a slab in our DFT code, with a search for lower electronic states, 2 runs (84 to 103 atoms): 34 to 74 s each on 16 vCPUs (AMD EPYC).", "RPBE single point on a slab in our DFT code, with a search for lower electronic states, 2 runs (84 to 103 atoms): 37 to 87 s each on 16 vCPUs (AMD EPYC, Intel Xeon).", "searches for saddles and their ends with a learned potential, and not DFT (103 atoms): 21 s on one shared H100.", "rev-vdW-DF2 force constants of an adsorbate by finite differences in our DFT code, 4 runs (103 atoms): 374 to 487 s each on 16 vCPUs (AMD EPYC)."]}